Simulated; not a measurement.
{"formula": "La3Zn2", "space_group": "P4/mmm", "property": "magnetic ground state among collinear orders", "method": {"name": "r²SCAN", "program": "dft", "known_error": "On metals with no moment on V to Ni or in an f shell in our tests, it told rightly whether a magnet has a net moment or is an antiferromagnet in 4 of 7, gave moments to 7 of 18 that have no magnetic order, and made weak magnets' moments several times too large. Its competing phases and elements may have used any of our builds. Put on one zero, their energies agreed within 0.13 meV per atom in nine of ten, but about one magnetic run in fifty ended in another state."}, "notes": ["The moments are spins alone, and a site's is that within a sphere whose radius is about 0.4 of its atom's shortest bond.", "A label such as La3 counts that element's sites, in the structure's order.", "r²SCAN can give a metal moments that are too large, or that the real one lacks, and can choose the wrong order."], "caution": "Some of these results are doubtful; see the notes after them.", "structure": {"cell": {"a": 3.764, "c": 20.156}, "sites": [["La", "1a", 0, 0, 0], ["La", "1d", 0.5, 0.5, 0.5], ["La", "2g", 0, 0, 0.1849], ["La", "2g", 0, 0, 0.3685], ["Zn", "2h", 0.5, 0.5, 0.0922], ["Zn", "2h", 0.5, 0.5, 0.2791]], "relaxed_in": "r²SCAN", "starting_structure": "a calculated one from the Alexandria database"}, "values": {"magnetic_order": "antiferromagnetic", "kind_of_order_is_decided_in_this_method": true, "net_moment_μB_per_formula_unit": 0.0, "site_moments_μB": {"La3": [0.05, -0.05], "La4": [0.22, -0.22], "Zn2": [0.05, -0.05]}, "list_of_orders": [{"order": "the ground state's order (spins opposed in all of the La4–La4 pairs at 5.30 Å and none at 5.32 Å)", "energy_meV_per_magnetic_atom": -29}, {"order": "weak moments (no moment on La)", "energy_meV_per_magnetic_atom": 0}, {"order": "no moments", "energy_meV_per_magnetic_atom": 0.9}]}, "ground_state": {"method": "r²SCAN", "program": "dft", "energy_above_hull_meV_per_atom": 6}, "notes_on_the_results": {"notes": ["By their coarse meshes of k-points, the list's energies can be several meV off.", "Spins are parallel out to 3.76 Å, and opposed in all of the La4–La4 pairs at 5.30 Å and in none at 5.32 Å. The spins form alternating (001) layers, 5.3 to 14.9 Å apart.", "This is the lowest state found from nine collinear starts. The list's distances and energies, per magnetic atom, are from rougher runs with fewer k-points, on the structure relaxed from parallel spins. With the full k-points, and relaxed only where that promised a gain, this state lies 33 meV per magnetic atom below the state with weak moments. Relaxing this order promised next to no gain, so its structure is the one to which the parallel start relaxed. The atoms that count as magnetic here are 1/3 of the La."]}}